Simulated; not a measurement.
{"formula": "KZnBr3·2H2O", "space_group": "P2_1/c", "property": "Bader charges", "method": {"name": "r²SCAN, with Bader's analysis of the density", "program": "our DFT code", "known_error": "In our tests on over 100 crystals, our DFT code's and VASP's mean charges of an element differed by 0.01 e in the median, and by about 0.3 e at most, in perchlorates, where our DFT code's match a calculation with all the electrons."}, "notes": ["Sites are numbered by element in the order of the structure's list, and are given only where an element's atoms differ by 0.05 e or more.", "A Bader charge is not an oxidation state: in a salt it's usually smaller, and in an alloy it also counts how the atoms share the space.", "Our own script averages the atoms' charges, and gives any maximum of the density on a bond between two like atoms of a non-metal or metalloid to those atoms.", "The remaining notes are on the crystal's structure and ground state.", "The gap in r²SCAN is typically 20 to 30% too narrow, by our tests."], "structure": {"cell": {"a": 6.663, "b": 12.352, "c": 11.109, "beta": 116.49}, "sites": [["K", "4e", 0.2322, 0.1708, 0.4955], ["Zn", "4e", 0.502, 0.0743, 0.2422], ["O", "4e", 0.0777, 0.6855, 0.6813], ["O", "4e", 0.4009, 0.6879, 0.3531], ["H", "4e", -0.0018, 0.6383, 0.7149], ["H", "4e", 0.1457, 0.6373, 0.6411], ["H", "4e", 0.2739, 0.7353, 0.2936], ["H", "4e", 0.3632, 0.6584, 0.4215], ["Br", "4e", 0.1139, 0.107, 0.1698], ["Br", "4e", 0.2719, 0.6029, 0.0228], ["Br", "4e", 0.4266, 0.0996, 0.8267]], "relaxed_in": "r²SCAN", "starting_structure": "a calculated one from the Materials Project"}, "values": {"mean_charges_e": {"K": 0.87, "Zn": 1.1, "O": -1.24, "H": 0.62, "Br": -0.66}, "charges_of_unlike_sites_e": {"H1": 0.61, "H2": 0.61, "H3": 0.66, "H4": 0.62}, "mean_basin_volumes_Å3": {"K": 21.5, "Zn": 13.3, "O": 17.6, "H": 2.4, "Br": 41.6}}, "ground_state": {"method": "r²SCAN", "program": "our DFT code", "energy_above_hull_meV_per_atom": 0, "magnetic_order": "none"}, "run_times": {"this_property": ["Our DFT code, r²SCAN single point with Bader charges (44 atoms, 48 k-points): 27 s on 16 vCPUs (AMD EPYC)."]}}